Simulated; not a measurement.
{"formula": "BaMo3Te3", "space_group": "P6_3/m", "property": "pair of antisites", "of": {"defect": "Ba and Te on each other's sites", "charge": 0}, "method": {"name": "r²SCAN+rVV10 supercell, relaxed in a fixed cell", "program": "dft", "known_error": "It wasn't checked against measurement; in our tests larger cells changed it by up to 0.52 eV, and may change it by more where the two atoms aren't neighbours or leave their sites."}, "notes": ["Two nearby atoms of unlike elements, from among Ba, Mo and Te, were exchanged in a supercell of 56 atoms that repeats every 9.6 Å, and all atoms were relaxed in the fixed cell.", "The values leave out spin–orbit coupling."], "structure": {"cell": {"a": 9.567, "c": 4.581}, "sites": [["Ba", "2c", "1/3", "2/3", 0.25], ["Mo", "6h", 0.032, 0.1728, 0.25], ["Te", "6h", 0.374, 0.3077, 0.25]], "relaxed_in": "r²SCAN+rVV10", "starting_structure": "a calculated one from the Open Quantum Materials Database"}, "values": {"energy_to_exchange_two_nearby_atoms_eV": 4.86}, "ground_state": {"method": "r²SCAN+rVV10", "program": "dft", "energy_above_hull_meV_per_atom": 52, "magnetic_order": "none"}, "notes_on_the_results": {"notes": ["The cheapest pair that stays exchanged is Ba–Te (3.53 Å), whose exchange takes 4.86 eV.", "The mean distance to the atoms that were nearest to each site goes from 3.57 to 3.56 Å with Te on Ba's site (8 Te and 1 Ba, which end at 3.07 to 3.96 Å) and from 2.88 to 3.78 Å with Ba on Te's site (4 Mo, which end at 3.42 to 4.03 Å). Those atoms are each site's nearest before the swap, and needn't be so afterwards. The distances that shorten by 0.4 Å or more, to under 3.6 Å, are 1 Ba–Te from 3.53 to 3.07 Å, 1 Ba–Te from 3.97 to 3.39 Å and 2 Ba–Te from 4.62 to 3.51 Å. In all, 1 Te and 1 Ba move by 0.7 to 1.2 Å.", "The final run's finer k-points lowered the swap's energy by 0.15 eV, which is included. A learned potential (PET-OMat) gave DFT its first guesses, and found no other low minimum by pushing the atoms around this pair, leaving aside any in which it goes back. Also relaxed: Ba–Te (3.64 Å), 0.21 eV higher; Ba–Mo (5.02 Å) from its first guess, 3.05 eV higher; Ba–Mo (5.02 Å) from a pushed guess, 3.11 eV higher. Part of that comparison is only on the relaxation's coarser k-points. Ba–Mo (4.12 Å) doesn't count, since on relaxing one of the two atoms goes back to its own site. Further pairs were relaxed only with that potential, which puts Mo–Te (2.90 Å), Mo–Te (2.88 Å) and Mo–Te (2.85 Å) higher, though it can misrank them."]}, "run_times": {"this_property": ["The learned potential PET-OMat, relaxations of a supercell with an antisite pair, 2 runs (56 atoms): 30 s (6 defect positions) and 43 s (1 defect position) on 16 vCPUs.", "r²SCAN+rVV10 relaxation in a fixed cell, 9 runs (56 atoms, 18 k-points): from 2.3 min (6 steps) to 13 min (spin-polarised, 13 steps) on 16 vCPUs (Intel Xeon), summing to 60 min.", "r²SCAN+rVV10 single point, 10 runs: from 21 s (14 atoms, 576 k-points) to 10 min (56 atoms, 144 k-points) on 16 vCPUs (Intel Xeon), summing to 47 min.", "r²SCAN+rVV10 single point (14 atoms, 72 k-points): 7 s on 4 vCPUs (AMD EPYC).", "r²SCAN+rVV10 single point, 2 runs (56 atoms, 144 k-points, spin-polarised): 5.7 to 14 min each on 32 vCPUs.", "Together these used 39 vCPU-hours.", "Its runs, timed or not, include those on the perfect crystal."]}}